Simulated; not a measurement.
{"title": "Co-reactant's ligand exchange, on α-cristobalite SiO₂(101) with 4.9 single silanols per nm²: first SnMe₄ binds at O–H and loses Me as CH₄; and in this step H₂O replaces the grafted group's Me with OH, releasing CH₄", "sort": "co-reactant's ligand exchange", "process": "Steps of this sort occur in a co-reactant's half-cycle of atomic layer deposition. These molecules and this surface are one of many combinations that were calculated for comparison, and need not be a working process.", "equation": "O–SnMe₃* + H₂O → O–SnMe₂(OH)* + CH₄", "notation": "A star marks what is bound to the surface. The atoms before a grafted atom count the surface's hydrogens that its ligands have taken, and it may be bonded to more. Me is methyl.", "surface": "α-cristobalite SiO₂(101) with 4.9 single silanols per nm², carrying the product of O–H* + SnMe₄ → O–SnMe₃* + CH₄. Its Sn atom is bonded to one O of the face's own", "molecules": ["SnMe₄, tetramethyltin", "H₂O, water", "CH₄, methane"], "series": [{"series": "on several surfaces: first SnMe₄ binds at X–H and loses Me as CH₄; and in this step H₂O replaces the grafted group's Me with OH, releasing CH₄", "what_changes": "the surface", "here": "α-cristobalite SiO₂(101) with 4.9 single silanols per nm²"}, {"series": "on α-cristobalite SiO₂(101) with 4.9 single silanols per nm²: first MMe₄ binds at O–H and loses Me as CH₄; and in this step H₂O replaces the grafted group's Me with OH, releasing CH₄", "what_changes": "the central atom M", "here": "Sn"}, {"series": "on α-cristobalite SiO₂(101) with 4.9 single silanols per nm²: first SnL₄ binds at O–H and loses L as HL; and in this step H₂O replaces the grafted group's L with OH, releasing HL", "what_changes": "the ligand L", "here": "Me"}, {"series": "on α-cristobalite SiO₂(101) with 4.9 single silanols per nm²: first SnMe₄ binds at O–H and loses Me as CH₄; and in this step HY replaces the grafted group's Me with Y, releasing CH₄", "what_changes": "the molecule HY", "here": "H₂O"}, {"series": "on α-cristobalite SiO₂(101) with 4.9 single silanols per nm²: first SnMe₄ binds at O–H and loses Me as CH₄; and in this step H₂O replaces the grafted group's Me with OH, releasing CH₄, with or without a helper, whose own adsorption counts in energies from the gas", "what_changes": "the helping molecule", "here": "none"}], "method": {"slab": "The slab was cut from the bulk crystal, with two sheets of tetrahedra. Its lowest layers are held at the bulk's places, and their cut bonds are capped with H. Its top was annealed with the learned potential PET-MAD-S 1.6, and r²SCAN+rVV10 then chose among several forms. The cell has r²SCAN+rVV10's own lattice constants. For this record DFT relaxed all but the 40 held atoms of the slab's 124 (SnSi₃₂C₃H₂₄O₆₄), in a periodic cell of 12.86 by 12.86 Å at 99° (1.63 nm²) that is 27.5 Å high. Any DFT that went into making the slab beforehand, as for its lattice constants, was done in our DFT code, another plane-wave PAW code.", "dft": "Plane-wave PAW DFT in VASP 6.6.1, with a cutoff of 500 eV, the Γ point alone, Gaussian smearing of 0.01 eV and a dipole correction. Each gas is one molecule in a box, at the same cutoff. The PAW datasets are VASP's C_GW_new, H_GW, O_GW_new, Si and Sn_d, whose projectors are applied in real space on slabs. Structures were converged on r²SCAN+rVV10's own forces, to 0.03 eV/Å unless a doubt says otherwise, by our optimiser, in which a learned potential only chooses the next point. Each energy is then a single point from a fresh start, with its total moment held at a whole number. Where a closed shell on a slab had orbitals that polarise easily, or a narrow gap, a start with opposed moments was tried too, and a triplet if that won, if the gap was narrow or, in r²SCAN+rVV10, if one atom had filled and empty levels close together. A molecule with a small gap was tried at other total moments. Other methods began from r²SCAN+rVV10's moments, and on a slab kept an open shell's total. The lowest state is given, and that search can miss a lower one. The values in HSE06-D3(BJ), rev-vdW-DF2 and RPBE are such single points on r²SCAN+rVV10's structures, and not those methods' own minima or saddles. RPBE has no dispersion term, so can put a state that dispersion binds, as it does a large adsorbed molecule, far too high. Short launches in RPBE start each run, seed its spins, and print the charges of r²SCAN+rVV10's orbitals, which they then hold still. Their energies and forces, of which VASP can warn, aren't used.", "search": "Paths were searched with the potential PET-MAD (PET-MAD-S 1.6, learned from r²SCAN without spin), with D3(BJ) added. From 9 choices of reacting atoms it relaxed 224 poses with the bonds half made, tried to climb from 32 of them to saddles, and drove the bonds from 20 other starts, and found 50 paths, repeats included. The choices were of these sorts: at the grafted Sn, with the molecule's hydrogen going straight to the Me; at the grafted Sn, with the molecule's proton passed on by an OH bonded to one Si. A second learned potential made 179 further searches for saddles and relaxed 200 poses of the adsorbed gas. 8 of the lowest paths were then tried in DFT. The record gives one that runs downhill from the gas if there is one, and otherwise the lowest, preferring those without side reactions. Each saddle has a negative curvature in DFT, and was followed down on both sides. A lower path, or another reaction altogether, may exist. Any barrier between the gas and the path's start wasn't searched for in DFT.", "clusters": "A value “on a cluster” is the slab's in HSE06-D3(BJ), plus the named method's less HSE06-D3(BJ)'s on C3H12O2Sn, which is cut from each structure around the reacting atoms, with H on its 1 cut bonds. A gas is its own cluster. Those runs are PySCF's, all-electron and scalar-relativistic (X2C), with density fitting and no counterpoise correction. The functionals are in x2c-TZVPPall with added diffuse functions, and the VV10 and rVV10 terms are evaluated on densities that were converged without them. CCSD(T) is on restricted Hartree–Fock orbitals in x2c-TZVPPall, with a frozen core, and without the empty natural orbitals that MP2 and HSE06 hardly fill. MP2 adds those orbitals and the step to x2c-QZVPPall with diffuse functions, without extrapolating. Whatever the cluster leaves out, such as most of a molecule's binding by dispersion, stays the hybrid's. As a test of the cut, the change from r²SCAN+rVV10 to HSE06-D3(BJ) in the barrier differs by 0.03 eV between cluster and slab, or 2% of that value. In six other cases, ωB97M-V's values on a cluster lay a mean 0.07 eV (6%) from its values on the whole slab in our DFT code, mostly binding more, and 0.19 eV (25%) for one adsorption.", "zero_point_terms": "They are harmonic, from the vibrations of 17 atoms at and around the reacting bonds, with all the others held. Each is for r²SCAN+rVV10's own states, and needn't suit a method whose value is between others. DFT's are from central differences of 0.03 Å, which soften the turning of an X–H, so that a free H₂'s or HF's reads up to about 200i cm⁻¹. "}, "known_errors": ["This sort of step missed our check against measurements. Against 4 measured apparent activation energies, of silanes with silica's OH and of water with Al–CH₃, with zero-point terms added, r²SCAN+rVV10 was off by 0.27 eV on average (31% of their mean size), and too low in 2. On the same structures the error was 0.26 eV (30%) in HSE06-D3(BJ), 0.28 eV (33%) in rev-vdW-DF2, 0.48 eV (56%) in RPBE. Of 5 differences over 0.3 eV between those cases, r²SCAN+rVV10 had the right sign in 3, and was off by 0.45 eV (55%) on average. One reference was measured in supercritical CO₂, and one is our slope through two measured rates. No barrier of a metal precursor, or on a nitride, was checked. As a rough test of energies, one molecule's ligand exchanges in r²SCAN+rVV10 released this share of a whole cycle's measured heat, which includes the film's condensation: 72% for Al₂O₃. These checks, and any counts of repeated searches, are from calculations in our DFT code, another code. On our DFT code's structures for 81 cases, VASP's barriers and energies differed from that code's by a mean 0.016 eV in r²SCAN+rVV10 (1.4% of their mean size), by 0.009 eV or less in HSE06-D3(BJ) and RPBE (under 1%), and by 0.031 eV in rev-vdW-DF2 (3%). In the 38 quickest of 64 cases that were repeated whole, r²SCAN+rVV10's values differed by a median 0.013 eV (1%). But three of those searches ended with another path or site, and had values up to fourfold, or 1.5 eV, apart.", "In 97 random steps of this kind, searched with one potential, a second search with twice the tries found a path more than 0.1 eV lower, or one with no barrier, in 16, where barriers averaged 0.9 eV. Three slower ones hadn't ended, and neither search can find a mechanism that wasn't among its routes.", "In our DFT code, a finer k-mesh moved barriers and reaction energies by under 0.01 eV on average (under 1%), and by 0.17 eV at most.", "Energies are electronic ones, extrapolated to no smearing, with no zero-point, thermal or entropy terms and no spin–orbit coupling. They hold for this slab and coverage, and the slab's size wasn't varied for this case."], "reacting_bonds": {"site_and_mechanism": "at the grafted Sn, with the molecule's hydrogen going straight to the Me", "bonds_to_form": ["H126–C117", "Sn112–O125"], "bonds_to_break": ["O125–H126", "Sn112–C117"]}, "outcome": "One saddle was found on the path.", "values": [{"quantity": "barrier", "definition": "The energy of the saddle less that of the path's start.", "eV": {"r²SCAN+rVV10": 1.55, "CCSD(T) on a cluster": 1.81, "HSE06-D3(BJ)": 1.69, "rev-vdW-DF2": 1.53, "RPBE": 1.43, "ωB97M-V on a cluster": 1.74}, "agreement": "The slab's 3 methods with dispersion span 0.16 eV, or 10% of r²SCAN+rVV10's value.", "zero_point_term_to_add_eV": {"r²SCAN+rVV10": -0.16}}, {"quantity": "saddle's energy from the gas", "definition": "The energy of the saddle less that of the reactants apart. It's negative where the saddle lies below the gas's level.", "eV": {"r²SCAN+rVV10": 0.76, "CCSD(T) on a cluster": 1.1, "HSE06-D3(BJ)": 0.96, "rev-vdW-DF2": 0.82, "RPBE": 1.14, "ωB97M-V on a cluster": 1.02}, "agreement": "The slab's 3 methods with dispersion agree on the sign, and span 0.20 eV, or 26% of r²SCAN+rVV10's value. RPBE, without dispersion, has the same sign as r²SCAN+rVV10.", "zero_point_term_to_add_eV": {"r²SCAN+rVV10": -0.03}}, {"quantity": "reverse barrier", "definition": "The energy of the saddle less that of the path's end.", "eV": {"r²SCAN+rVV10": 1.81, "CCSD(T) on a cluster": 2.03, "HSE06-D3(BJ)": 1.85, "rev-vdW-DF2": 1.75, "RPBE": 1.94, "ωB97M-V on a cluster": 1.96}, "agreement": "The slab's 3 methods with dispersion span 0.10 eV, or 6% of r²SCAN+rVV10's value.", "zero_point_term_to_add_eV": {"r²SCAN+rVV10": -0.1}}, {"quantity": "adsorption energy", "definition": "The energy of the path's start less that of the reactants apart. It's negative where the gas binds, before it reacts. Only places near the reacting sites were searched.", "eV": {"r²SCAN+rVV10": -0.79, "CCSD(T) on a cluster": -0.71, "HSE06-D3(BJ)": -0.73, "rev-vdW-DF2": -0.71, "RPBE": -0.29, "ωB97M-V on a cluster": -0.73}, "agreement": "The slab's 3 methods with dispersion agree on the sign, and span 0.08 eV, or 10% of r²SCAN+rVV10's value. RPBE, without dispersion, has the same sign as r²SCAN+rVV10.", "zero_point_term_to_add_eV": {"r²SCAN+rVV10": 0.13}}, {"quantity": "reaction energy", "definition": "The energy of the products apart less that of the reactants apart. It's negative where the step releases energy. The surface after was relaxed from this path's end, and may not be in its lowest form.", "eV": {"r²SCAN+rVV10": -0.93, "CCSD(T) on a cluster": -0.82, "HSE06-D3(BJ)": -0.78, "rev-vdW-DF2": -0.84, "RPBE": -0.86, "ωB97M-V on a cluster": -0.84}, "agreement": "The slab's 3 methods with dispersion agree on the sign, and span 0.15 eV, or 16% of r²SCAN+rVV10's value. RPBE, without dispersion, has the same sign as r²SCAN+rVV10.", "zero_point_term_to_add_eV": {"r²SCAN+rVV10": 0.04}}, {"quantity": "reaction energy before anything leaves", "definition": "The energy of the path's end less that of the reactants apart.", "eV": {"r²SCAN+rVV10": -1.04, "CCSD(T) on a cluster": -0.93, "HSE06-D3(BJ)": -0.89, "rev-vdW-DF2": -0.93, "RPBE": -0.8, "ωB97M-V on a cluster": -0.95}, "agreement": "The slab's 3 methods with dispersion agree on the sign, and span 0.15 eV, or 14% of r²SCAN+rVV10's value. RPBE, without dispersion, has the same sign as r²SCAN+rVV10.", "zero_point_term_to_add_eV": {"r²SCAN+rVV10": 0.07}}, {"quantity": "desorption energy of what leaves", "definition": "The energy of the products apart less that of the path's end. It includes the surface's relaxation afterwards, and no barrier to it was searched for.", "eV": {"r²SCAN+rVV10": 0.11, "CCSD(T) on a cluster": 0.11, "HSE06-D3(BJ)": 0.1, "rev-vdW-DF2": 0.09, "RPBE": -0.06, "ωB97M-V on a cluster": 0.11}, "agreement": "The slab's 3 methods with dispersion agree on the sign, and span 0.02 eV, or 18% of r²SCAN+rVV10's value. RPBE, without dispersion, has the opposite sign to r²SCAN+rVV10.", "zero_point_term_to_add_eV": {"r²SCAN+rVV10": -0.03}}], "rate_constants": {"about": "log₁₀ of rates in s⁻¹ over one saddle at one site, by harmonic transition-state theory. Each takes its method's energies, and r²SCAN+rVV10's quantum vibrations of the atoms that the zero-point terms cover, with those under 50 cm⁻¹ raised to that. The spread is that of the methods with dispersion. It isn't the whole error, since tunnelling, other paths, anharmonic motion and the other atoms' entropy are left out. None is given where a barrier is too low for the theory, or from a molecule that the method binds by under 3kT. They haven't been checked against measurements, and aren't rates of growth or etching.", "tables": [{"of": "From the gas over the saddle. It's for a free site and an ideal gas at 1 Torr, and holds while adsorbed molecules mostly desorb again. None is given where they would mostly fill the site.", "rates": [{"celsius": 100, "log10_per_second": {"r²SCAN+rVV10": -7.6, "CCSD(T) on a cluster": -12.1, "HSE06-D3(BJ)": -10.2, "rev-vdW-DF2": -8.3, "RPBE": -12.6, "ωB97M-V on a cluster": -11.0}, "spread_in_decades": 4.5}, {"celsius": 200, "log10_per_second": {"r²SCAN+rVV10": -5.5, "CCSD(T) on a cluster": -9.1, "HSE06-D3(BJ)": -7.6, "rev-vdW-DF2": -6.1, "RPBE": -9.5, "ωB97M-V on a cluster": -8.2}, "spread_in_decades": 3.6}, {"celsius": 300, "log10_per_second": {"r²SCAN+rVV10": -4.2, "CCSD(T) on a cluster": -7.1, "HSE06-D3(BJ)": -5.9, "rev-vdW-DF2": -4.7, "RPBE": -7.5, "ωB97M-V on a cluster": -6.4}, "spread_in_decades": 2.9}, {"celsius": 400, "log10_per_second": {"r²SCAN+rVV10": -3.2, "CCSD(T) on a cluster": -5.7, "HSE06-D3(BJ)": -4.7, "rev-vdW-DF2": -3.6, "RPBE": -6.0, "ωB97M-V on a cluster": -5.1}, "spread_in_decades": 2.5}]}, {"of": "From the path's start over the saddle. The molecule can desorb instead, so this doesn't rank gases by how readily they react.", "rates": [{"celsius": 100, "log10_per_second": {"r²SCAN+rVV10": -5.9, "CCSD(T) on a cluster": -9.3, "HSE06-D3(BJ)": -7.7, "rev-vdW-DF2": -5.6, "RPBE": -4.2, "ωB97M-V on a cluster": -8.5}, "spread_in_decades": 3.7}, {"celsius": 200, "log10_per_second": {"r²SCAN+rVV10": -1.9, "CCSD(T) on a cluster": -4.6, "HSE06-D3(BJ)": -3.3, "rev-vdW-DF2": -1.6, "RPBE": -0.6, "ωB97M-V on a cluster": -3.9}, "spread_in_decades": 3.0}, {"celsius": 300, "log10_per_second": {"r²SCAN+rVV10": 0.7, "CCSD(T) on a cluster": -1.5, "HSE06-D3(BJ)": -0.4, "rev-vdW-DF2": 1.0, "RPBE": 1.8, "ωB97M-V on a cluster": -0.9}, "spread_in_decades": 2.5}, {"celsius": 400, "log10_per_second": {"r²SCAN+rVV10": 2.6, "CCSD(T) on a cluster": 0.7, "HSE06-D3(BJ)": 1.6, "rev-vdW-DF2": 2.8, "RPBE": null, "ωB97M-V on a cluster": 1.2}, "spread_in_decades": 2.1}]}]}, "notes": ["A separate search over sites and conformers found no product of this equation alone that lies more than 0.05 eV below this path's.", "HSE06-D3(BJ)'s exact exchange is on VASP's coarser grid (PRECFOCK = Fast). "], "states": {"about": "All of these are r²SCAN+rVV10's, unless a key names another method. An atom's number is its place in the cell, and a bonded neighbour is any atom within about 1.3 times the sum of the covalent radii, which at a saddle can be a mere contact. Energies count from the surface before the step, with any arriving gas far away. An imaginary wavenumber is from DFT's curvature along a direction that the optimiser's model gave, so its size is roughly a lower limit. Stiff vibrations are the harmonic ones above 1300 cm⁻¹, of the atoms around the reacting bonds alone. A slab's gap and edges are those of the whole thin slab at its k-points, surface states and underside included, so they aren't the material's own. Where a molecule has no bound empty level, its LUMO is a state of its box. The dipole is the whole cell's, and is positive where its positive end is on top. Bader's charges are from VASP's smooth valence density, in basins that critic2 found, and in tests lay up to 0.23 e from those of our DFT code (about 6% of Si's, and 10% of H's). ", "in_order": [{"state": "the surface before the step", "is": "a minimum", "lengths_Å": {"Sn112–C117": 2.14}, "bonded_neighbours_Å": {"Sn112": "O98 2.04, C117 2.14, C113 2.14, C121 2.14", "C117": "H120 1.09, H118 1.09, H119 1.09, Sn112 2.14"}, "bader_charges_e": {"Sn112": 1.73, "C117": -0.38}, "gap_eV": {"r²SCAN+rVV10": 5.75, "HSE06-D3(BJ)": 6.49}, "band_edges_from_the_vacuum_eV": {"r²SCAN+rVV10": {"highest_filled": -6.98, "lowest_empty": -1.23}, "HSE06-D3(BJ)": {"highest_filled": -7.56, "lowest_empty": -1.07}}, "dipole_e_Å": 0.32}, {"state": "the arriving gas", "is": "a molecule of H₂O", "lengths_Å": {"O125–H126": 0.96}, "stiff_vibrations_per_cm": [1629, 3778, 3882], "bonded_neighbours_Å": {"O125": "H126 0.96, H127 0.96", "H126": "O125 0.96"}, "bader_charges_e": {"O125": -1.25, "H126": 0.62}, "homo_lumo_gap_eV": {"r²SCAN+rVV10": 7.19, "HSE06-D3(BJ)": 7.95}}, {"state": "the path's start", "is": "a minimum", "energy_eV": -0.79, "lengths_Å": {"H126–C117": 3.66, "Sn112–O125": 3.41, "O125–H126": 0.97, "Sn112–C117": 2.14}, "bonded_neighbours_Å": {"Sn112": "O98 2.05, C113 2.13, C117 2.14, C121 2.14", "C117": "H120 1.09, H118 1.09, H119 1.09, Sn112 2.14", "O125": "H126 0.97, H127 0.98", "H126": "O125 0.97"}, "bader_charges_e": {"Sn112": 1.72, "C117": -0.41, "O125": -1.32, "H126": 0.67, "sum over the atoms from the gas": 0.0}, "gap_eV": {"r²SCAN+rVV10": 5.8, "HSE06-D3(BJ)": 6.52}, "dipole_e_Å": 0.26}, {"state": "the saddle", "is": "a saddle", "energy_eV": 0.76, "lengths_Å": {"H126–C117": 1.48, "Sn112–O125": 2.18, "O125–H126": 1.17, "Sn112–C117": 2.48}, "angles_deg": {"O125–H126–C117": 162, "Sn112–C117–H126": 58, "H126–O125–Sn112": 71, "C117–Sn112–O125": 68}, "imaginary_wavenumber_per_cm": 1160, "bonded_neighbours_Å": {"Sn112": "O98 2.02, O125 2.18, H126 2.13, C113 2.13, C121 2.13, C117 2.48", "C117": "H119 1.09, H118 1.10, H120 1.10, Sn112 2.48", "O125": "H127 0.98, H126 1.17, Sn112 2.18", "H126": "O125 1.17, Sn112 2.13"}, "bader_charges_e": {"Sn112": 1.92, "C117": -0.41, "O125": -1.33, "H126": 0.5}, "gap_eV": {"r²SCAN+rVV10": 4.86, "HSE06-D3(BJ)": 5.56}, "dipole_e_Å": 0.37}, {"state": "the path's end", "is": "a minimum", "energy_eV": -1.04, "lengths_Å": {"H126–C117": 1.09, "Sn112–O125": 2.0, "O125–H126": 2.72, "Sn112–C117": 3.62}, "bonded_neighbours_Å": {"Sn112": "O98 1.97, O125 2.00, C113 2.12, C121 2.13", "C117": "H120 1.09, H119 1.09, H118 1.09, H126 1.09", "O125": "H127 0.97, Sn112 2.00", "H126": "C117 1.09"}, "bader_charges_e": {"Sn112": 1.96, "C117": -0.04, "O125": -1.28, "H126": 0.04}, "gap_eV": {"r²SCAN+rVV10": 6.01, "HSE06-D3(BJ)": 6.76}, "dipole_e_Å": 0.51}, {"state": "the surface after the step", "is": "a minimum", "lengths_Å": {"Sn112–O125": 2.0}, "bonded_neighbours_Å": {"Sn112": "O98 1.97, O125 2.00, C113 2.12, C121 2.13", "O125": "H127 0.97, Sn112 2.00"}, "bader_charges_e": {"Sn112": 1.96, "O125": -1.27}, "gap_eV": {"r²SCAN+rVV10": 6.01, "HSE06-D3(BJ)": 6.77}, "band_edges_from_the_vacuum_eV": {"r²SCAN+rVV10": {"highest_filled": -7.26, "lowest_empty": -1.25}, "HSE06-D3(BJ)": {"highest_filled": -7.93, "lowest_empty": -1.17}}, "dipole_e_Å": 0.45}, {"state": "the leaving gas", "is": "a molecule of CH₄", "lengths_Å": {"H126–C117": 1.09}, "bonded_neighbours_Å": {"C117": "H119 1.09, H126 1.09, H120 1.09, H118 1.09", "H126": "C117 1.09"}, "bader_charges_e": {"C117": 0.02, "H126": 0.01}, "homo_lumo_gap_eV": {"r²SCAN+rVV10": 9.67, "HSE06-D3(BJ)": 10.15}}]}, "structures": {"about": "Positions in Å of the reacting groups and the atoms that hold them, with the vacuum along +z. The slab is periodic in its plane, so two bonded atoms may be printed a cell apart. The minima and saddles are r²SCAN+rVV10's.", "the path's start": "O98 1.17 11.09 13.95; Sn112 0.46 10.27 15.69; C113 -0.63 11.94 16.44; C117 2.31 9.74 16.63; H118 2.13 9.26 17.59; H119 2.84 9.05 15.97; H120 2.91 10.64 16.78; C121 -0.75 8.59 15.17; O125 2.45 13.02 15.31; H126 3.41 12.94 15.22; H127 2.10 12.33 14.70", "the saddle": "O98 1.18 11.33 13.75; Sn112 1.24 11.12 15.76; C113 -0.69 11.88 16.22; C117 2.33 11.67 17.93; H118 1.43 11.29 18.44; H119 3.13 10.94 18.08; H120 2.60 12.58 18.47; C121 1.95 9.11 15.83; O125 2.60 12.82 15.59; H126 2.62 12.44 16.70; H127 3.40 12.52 15.12", "the path's end": "O98 1.07 11.26 13.79; Sn112 1.58 11.44 15.69; C113 -0.25 11.98 16.62; C117 2.62 11.96 19.11; H118 1.87 11.20 18.88; H119 3.56 11.47 19.36; H120 2.27 12.54 19.97; C121 2.84 9.80 16.16; O125 2.58 13.17 15.61; H126 2.76 12.63 18.26; H127 3.45 13.00 15.23"}, "run_times": ["search for the lowest product with the learned potential PET-MAD and D3(BJ), 2 runs (127 to 129 atoms): 591 to 653 s each on 16 vCPUs (AMD EPYC).", "first guesses at the step's saddles with the learned potential PET-MAD and D3(BJ), 2 runs (127 to 129 atoms): 431 to 525 s each on 16 vCPUs (AMD EPYC).", "relaxations with a learned potential, and not DFT, 3 runs (122 to 127 atoms): 38 to 59 s each on one shared H100.", "checks of the proposed structures with the learned potential PET-MAD and D3(BJ), 3 runs (127 to 129 atoms): 63 to 176 s each on 8 vCPUs (AMD EPYC, Intel Xeon).", "search for the step's paths with the learned potential PET-MAD and D3(BJ) (127 atoms): 4,630 s on 16 vCPUs (Intel Xeon).", "searches for saddles and their ends with a learned potential, and not DFT, 3 runs (127 atoms): 33 to 104 s each on one shared H100.", "single points of a molecule or a capped cluster in HSE06-D3(BJ), ωB97M-V, r²SCAN+rVV10, in a triple-zeta basis, in PySCF, 7 runs (3 to 18 atoms): 10 to 122 s each on 8 vCPUs (AMD EPYC, Intel Xeon).", "CCSD(T) of a molecule or a capped cluster in a triple-zeta basis, with MP2 in a quadruple-zeta one, in PySCF, 7 runs (3 to 18 atoms): 7 to 361 s each on 8 vCPUs (AMD EPYC, Intel Xeon)."]}